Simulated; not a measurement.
{"material": "Ge/Si₀.₅₃₁₂₅Ge₀.₄₆₈₇₅ on Ge(001)", "family": "junctions of silicon, germanium and tin", "design": {"substrate": "Ge", "face": "001", "first": "Ge", "second": "Si0.53125Ge0.46875"}, "junction": "Ge/Si₀.₅₃₁₂₅Ge₀.₄₆₈₇₅ on Ge(001)", "substrate": "Ge", "face": "001", "method": "VASP. Each layer is strained to the substrate's lattice and relaxed in r²SCAN+rVV10. Its band edges are HSE06's, plus the shift that spin–orbit coupling gives the valence edge in r²SCAN. A superlattice of the two, relaxed in r²SCAN, lines them up. An alloy's conduction edge is the centre of its lowest unfolded valley. Its valence edge comes from the centre of its cell's three top levels, split again by the standard three-band formula, with its parents' calculated splitting under this strain and the cell's own strength of spin–orbit coupling.", "check_against_measurements": {"summary": "Against 19 measured junctions on (001), the barrier for holes missed by 0.10 eV on average, which passed narrowly. Most were measured by only one laboratory each, 17 have pure silicon as one side, and only three differ in tin, by up to 10%. The four barriers for electrons all join silicon to alloys with at most 35% germanium, so those in germanium-rich or tin alloys are unchecked, as are junctions of germanium with its tin alloys, the (110) face and the gaps.", "properties": {"barrier for holes": {"bar": "met", "least_change_taken_as_resolved": "0.2 eV"}, "barrier for electrons": {"bar": "missed, with only four measured junctions against the six needed, though those were 0.05 eV off on average", "least_change_taken_as_resolved": "0.2 eV"}}}, "limits": "The atoms are at rest and the interfaces abrupt. Each layer is taken as coherent and uniform, whether or not it could be grown so. This method's gaps are mostly too small, by up to about 0.3 eV in cubic III–V compounds, 0.5 in cubic II–VI ones and 0.9 in ZnO, so it can close a narrow gap that is really open. Against the centre of the top levels in cells of 256 atoms, in r²SCAN without spin–orbit coupling, an alloy's valence edge was mostly within 0.04 eV, but up to 0.12 too low in alloys of very unlike anions, whose highest, partly localised level lay up to 0.18 above it. The small cell also mixes the valleys, so the conduction edge can lie 0.3 eV above the cell's lowest level, and is then uncertain by about 0.1.", "definition": "A barrier is the step in energy that a carrier meets in passing from the first layer into the second, as the mean of the superlattice's two interfaces. For electrons it is the second layer's conduction edge less the first's, and for holes the first layer's valence edge less the second's.", "barriers_eV": {"HSE06": {"electrons": -0.373, "holes": 0.225}, "HSE06 with spin–orbit coupling": {"electrons": -0.373, "holes": 0.304}}, "alignment_as_calculated": "of type II, with electrons in the second layer and holes in the first, whose edges lie 0.34 eV apart", "first_layer": {"material": "Ge", "cell": "four atoms", "unstrained_a_by_Vegards_law_A": 5.65, "mean_strain_in_plane_percent": 0.0, "strain_along_growth_axis_percent": 0.0, "mean_tensile_stress_in_plane_GPa": -0.0, "mean_bond_lengths_A": {"Ge–Ge": 2.447}, "band_gap_eV": {"HSE06": 0.812, "HSE06 with spin–orbit coupling": 0.716}, "HSE06_valleys_above_conduction_edge_eV": {"L": [-0.0, -0.0, 0.0, 0.0], "Γ": [0.09], "Δ": [0.24, 0.24, 0.24], "X": [0.44, 0.44, 0.44]}, "r2SCAN_splitting_of_top_two_valence_bands_eV": 0.0, "structure_before_relaxing": {"cell_A": [[3.995, 0.0, 0.0], [0.0, 3.995, 0.0], [0.0, 0.0, 5.65]], "symbols": ["Ge", "Ge", "Ge", "Ge"], "positions_A": [[0.0, 0.0, 0.706], [1.998, 0.0, 2.119], [1.998, 1.998, 3.531], [0.0, 1.998, 4.944]]}, "structure_after_relaxing": {"cell_A": [[3.995, 0.0, 0.0], [0.0, 3.995, 0.0], [0.0, 0.0, 5.65]], "symbols": ["Ge", "Ge", "Ge", "Ge"], "positions_A": [[0.0, 0.0, 0.706], [1.998, 0.0, 2.119], [1.998, 1.998, 3.531], [0.0, 1.998, 4.944]]}}, "second_layer": {"material": "Si0.53125Ge0.46875", "cell": "one special quasirandom structure of 32 atoms", "unstrained_a_by_Vegards_law_A": 5.534, "mean_strain_in_plane_percent": 2.1, "strain_along_growth_axis_percent": -1.84, "mean_tensile_stress_in_plane_GPa": 3.5, "mean_bond_lengths_A": {"Ge–Ge": 2.459, "Si–Ge": 2.418, "Si–Si": 2.379}, "band_gap_eV": {"HSE06": 0.663, "HSE06 with spin–orbit coupling": 0.646}, "HSE06_valleys_above_conduction_edge_eV": {"Δ": [0.39, 0.39, 0.0], "X": [0.5, 0.5, 0.16], "L": [0.54, 0.56, 0.55, 0.54], "Γ": [1.48]}, "splitting_of_top_two_valence_bands_from_its_parents_under_this_strain_eV": 0.233, "small_cells_own_highest_level_above_the_valence_edge_eV": -0.004, "structure_before_relaxing": {"cell_A": [[7.99, 0.0, 0.0], [0.0, 7.99, 0.0], [0.0, 0.0, 10.854]], "symbols": ["Ge", "Si", "Si", "Ge", "Ge", "Si", "Ge", "Si", "Ge", "Si", "Si", "Si", "Si", "Si", "Ge", "Ge", "Si", "Ge", "Si", "Si", "Si", "Ge", "Ge", "Ge", "Si", "Ge", "Si", "Ge", "Si", "Ge", "Ge", "Si"], "positions_A": [[0.0, 0.0, 0.678], [1.998, 0.0, 2.035], [1.998, 1.998, 3.392], [0.0, 1.998, 4.749], [0.0, 0.0, 6.106], [1.998, 0.0, 7.462], [1.998, 1.998, 8.819], [0.0, 1.998, 10.176], [0.0, 3.995, 0.678], [1.998, 3.995, 2.035], [1.998, 5.993, 3.392], [0.0, 5.993, 4.749], [0.0, 3.995, 6.106], [1.998, 3.995, 7.462], [1.998, 5.993, 8.819], [0.0, 5.993, 10.176], [3.995, 0.0, 0.678], [5.993, 0.0, 2.035], [5.993, 1.998, 3.392], [3.995, 1.998, 4.749], [3.995, 0.0, 6.106], [5.993, 0.0, 7.462], [5.993, 1.998, 8.819], [3.995, 1.998, 10.176], [3.995, 3.995, 0.678], [5.993, 3.995, 2.035], [5.993, 5.993, 3.392], [3.995, 5.993, 4.749], [3.995, 3.995, 6.106], [5.993, 3.995, 7.462], [5.993, 5.993, 8.819], [3.995, 5.993, 10.176]]}, "structure_after_relaxing": {"cell_A": [[7.99, 0.0, 0.0], [0.0, 7.99, 0.0], [0.0, 0.0, 10.865]], "symbols": ["Ge", "Si", "Si", "Ge", "Ge", "Si", "Ge", "Si", "Ge", "Si", "Si", "Si", "Si", "Si", "Ge", "Ge", "Si", "Ge", "Si", "Si", "Si", "Ge", "Ge", "Ge", "Si", "Ge", "Si", "Ge", "Si", "Ge", "Ge", "Si"], "positions_A": [[0.031, 0.031, 0.701], [2.024, -0.001, 2.068], [2.04, 2.001, 3.373], [0.016, 2.024, 4.719], [0.031, -0.03, 6.088], [2.027, 0.001, 7.443], [1.978, 2.002, 8.792], [0.016, 1.998, 10.184], [0.031, 3.964, 0.7], [2.028, 3.995, 2.062], [1.982, 5.988, 3.374], [0.015, 5.966, 4.72], [0.031, 4.024, 6.087], [2.002, 3.996, 7.421], [2.041, 5.989, 8.792], [0.017, 5.993, 10.184], [3.965, -0.029, 0.703], [5.965, -0.001, 2.071], [5.953, 2.001, 3.427], [3.98, 1.998, 4.754], [3.965, 0.029, 6.091], [5.962, 0.001, 7.445], [6.01, 2.003, 8.852], [3.976, 2.001, 10.236], [3.964, 4.025, 0.702], [5.961, 3.995, 2.064], [6.01, 5.988, 3.428], [3.98, 5.992, 4.755], [3.965, 3.967, 6.09], [5.989, 3.995, 7.421], [5.95, 5.988, 8.852], [3.977, 5.989, 10.233]]}}, "superlattice_before_relaxing": {"cell_A": [[7.99, 0.0, 0.0], [0.0, 7.99, 0.0], [0.0, 0.0, 33.247]], "symbols": ["Ge", "Ge", "Ge", "Ge", "Ge", "Ge", "Ge", "Ge", "Ge", "Ge", "Ge", "Ge", "Ge", "Ge", "Ge", "Ge", "Ge", "Ge", "Ge", "Ge", "Ge", "Ge", "Ge", "Ge", "Ge", "Ge", "Ge", "Ge", "Ge", "Ge", "Ge", "Ge", "Ge", "Ge", "Ge", "Ge", "Ge", "Ge", "Ge", "Ge", "Ge", "Ge", "Ge", "Ge", "Ge", "Ge", "Ge", "Ge", "Ge", "Si", "Si", "Ge", "Ge", "Si", "Ge", "Si", "Ge", "Si", "Si", "Si", "Si", "Si", "Ge", "Ge", "Si", "Ge", "Si", "Si", "Si", "Ge", "Ge", "Ge", "Si", "Ge", "Si", "Ge", "Si", "Ge", "Ge", "Si", "Ge", "Si", "Si", "Ge", "Ge", "Si", "Si", "Si", "Si", "Ge", "Si", "Si", "Si", "Ge", "Si", "Ge"], "positions_A": [[7.99, 7.99, 0.706], [1.998, 7.99, 2.119], [1.998, 1.998, 3.531], [7.99, 1.998, 4.944], [7.99, 7.99, 6.356], [1.998, 7.99, 7.769], [1.998, 1.998, 9.181], [7.99, 1.998, 10.594], [7.99, 7.99, 12.006], [1.998, 7.99, 13.419], [1.998, 1.998, 14.831], [7.99, 1.998, 16.244], [7.99, 3.995, 0.706], [1.998, 3.995, 2.119], [1.998, 5.993, 3.531], [7.99, 5.993, 4.944], [7.99, 3.995, 6.356], [1.998, 3.995, 7.769], [1.998, 5.993, 9.181], [7.99, 5.993, 10.594], [7.99, 3.995, 12.006], [1.998, 3.995, 13.419], [1.998, 5.993, 14.831], [7.99, 5.993, 16.244], [3.995, 7.99, 0.706], [5.993, 7.99, 2.119], [5.993, 1.998, 3.531], [3.995, 1.998, 4.944], [3.995, 7.99, 6.356], [5.993, 7.99, 7.769], [5.993, 1.998, 9.181], [3.995, 1.998, 10.594], [3.995, 7.99, 12.006], [5.993, 7.99, 13.419], [5.993, 1.998, 14.831], [3.995, 1.998, 16.244], [3.995, 3.995, 0.706], [5.993, 3.995, 2.119], [5.993, 5.993, 3.531], [3.995, 5.993, 4.944], [3.995, 3.995, 6.356], [5.993, 3.995, 7.769], [5.993, 5.993, 9.181], [3.995, 5.993, 10.594], [3.995, 3.995, 12.006], [5.993, 3.995, 13.419], [5.993, 5.993, 14.831], [3.995, 5.993, 16.244], [0.031, 0.031, 17.651], [2.024, 7.989, 19.018], [2.04, 2.001, 20.323], [0.016, 2.024, 21.669], [0.031, 7.96, 23.038], [2.027, 0.001, 24.393], [1.978, 2.002, 25.742], [0.016, 1.998, 27.134], [0.031, 3.964, 17.65], [2.028, 3.995, 19.012], [1.982, 5.988, 20.324], [0.015, 5.966, 21.67], [0.031, 4.024, 23.037], [2.002, 3.996, 24.371], [2.041, 5.989, 25.742], [0.017, 5.993, 27.134], [3.965, 7.961, 17.653], [5.965, 7.989, 19.021], [5.953, 2.001, 20.377], [3.98, 1.998, 21.704], [3.965, 0.029, 23.041], [5.962, 0.001, 24.395], [6.01, 2.003, 25.802], [3.976, 2.001, 27.186], [3.964, 4.025, 17.652], [5.961, 3.995, 19.014], [6.01, 5.988, 20.378], [3.98, 5.992, 21.705], [3.965, 3.967, 23.04], [5.989, 3.995, 24.371], [5.95, 5.988, 25.802], [3.977, 5.989, 27.183], [0.031, 0.031, 28.516], [2.024, 7.989, 29.882], [2.04, 2.001, 31.188], [0.016, 2.024, 32.533], [0.031, 3.964, 28.515], [2.028, 3.995, 29.876], [1.982, 5.988, 31.188], [0.015, 5.966, 32.534], [3.965, 7.961, 28.517], [5.965, 7.989, 29.886], [5.953, 2.001, 31.242], [3.98, 1.998, 32.569], [3.964, 4.025, 28.516], [5.961, 3.995, 29.879], [6.01, 5.988, 31.242], [3.98, 5.992, 32.569]]}, "superlattice_after_relaxing": {"cell_A": [[7.99, 0.0, 0.0], [0.0, 7.99, 0.0], [0.0, 0.0, 33.247]], "symbols": ["Ge", "Ge", "Ge", "Ge", "Ge", "Ge", "Ge", "Ge", "Ge", "Ge", "Ge", "Ge", "Ge", "Ge", "Ge", "Ge", "Ge", "Ge", "Ge", "Ge", "Ge", "Ge", "Ge", "Ge", "Ge", "Ge", "Ge", "Ge", "Ge", "Ge", "Ge", "Ge", "Ge", "Ge", "Ge", "Ge", "Ge", "Ge", "Ge", "Ge", "Ge", "Ge", "Ge", "Ge", "Ge", "Ge", "Ge", "Ge", "Ge", "Si", "Si", "Ge", "Ge", "Si", "Ge", "Si", "Ge", "Si", "Si", "Si", "Si", "Si", "Ge", "Ge", "Si", "Ge", "Si", "Si", "Si", "Ge", "Ge", "Ge", "Si", "Ge", "Si", "Ge", "Si", "Ge", "Ge", "Si", "Ge", "Si", "Si", "Ge", "Ge", "Si", "Si", "Si", "Si", "Ge", "Si", "Si", "Si", "Ge", "Si", "Ge"], "positions_A": [[7.996, 7.966, 0.683], [1.995, 7.991, 2.112], [1.99, 1.998, 3.525], [7.989, 1.997, 4.944], [7.99, 7.988, 6.353], [1.997, 7.99, 7.769], [1.995, 1.997, 9.186], [7.988, 1.998, 10.604], [7.987, 7.99, 12.022], [2.004, 7.989, 13.424], [2.01, 1.995, 14.838], [7.997, 1.996, 16.234], [7.997, 4.021, 0.682], [1.995, 3.995, 2.111], [2.002, 5.993, 3.525], [7.99, 5.993, 4.934], [7.99, 3.997, 6.353], [1.997, 3.995, 7.769], [1.996, 5.992, 9.186], [7.988, 5.992, 10.605], [7.987, 3.994, 12.024], [2.004, 3.995, 13.427], [2.004, 5.993, 14.838], [7.997, 5.993, 16.247], [3.991, 8.016, 0.698], [5.997, 7.991, 2.102], [6.001, 1.998, 3.518], [3.997, 1.998, 4.931], [3.996, 7.992, 6.353], [5.994, 7.99, 7.769], [5.994, 1.997, 9.183], [3.997, 1.997, 10.597], [3.997, 7.989, 12.009], [5.985, 7.989, 13.437], [5.977, 1.995, 14.856], [3.985, 1.994, 16.295], [3.991, 3.97, 0.697], [5.997, 3.995, 2.102], [5.99, 5.993, 3.518], [3.997, 5.993, 4.94], [3.996, 3.993, 6.353], [5.994, 3.995, 7.768], [5.993, 5.992, 9.183], [3.997, 5.992, 10.596], [3.997, 3.995, 12.01], [5.984, 3.995, 13.44], [5.983, 5.993, 14.856], [3.985, 5.995, 16.284], [0.025, 0.006, 17.654], [2.024, 7.989, 19.012], [2.035, 2.002, 20.317], [0.017, 2.025, 21.669], [0.032, 7.958, 23.034], [2.027, 0.001, 24.389], [1.977, 2.003, 25.738], [0.018, 1.999, 27.132], [0.025, 3.988, 17.652], [2.031, 3.994, 19.002], [1.988, 5.987, 20.317], [0.017, 5.965, 21.661], [0.031, 4.026, 23.032], [2.002, 3.996, 24.366], [2.041, 5.989, 25.738], [0.018, 5.993, 27.132], [3.97, 7.984, 17.656], [5.965, 7.989, 19.027], [5.957, 2.002, 20.379], [3.979, 1.999, 21.697], [3.964, 0.031, 23.037], [5.961, 0.002, 24.393], [6.011, 2.004, 25.801], [3.975, 2.005, 27.185], [3.97, 4.0, 17.643], [5.958, 3.994, 19.016], [6.004, 5.987, 20.379], [3.979, 5.992, 21.707], [3.964, 3.965, 23.036], [5.989, 3.996, 24.368], [5.949, 5.988, 25.801], [3.975, 5.987, 27.184], [0.034, 0.033, 28.513], [2.026, 7.99, 29.884], [2.04, 1.997, 31.197], [0.008, 1.997, 32.53], [0.035, 3.964, 28.514], [2.024, 3.996, 29.888], [1.977, 5.994, 31.197], [0.009, 5.994, 32.542], [3.962, 7.961, 28.514], [5.964, 7.99, 29.875], [5.954, 1.997, 31.233], [3.99, 1.997, 32.562], [3.962, 4.026, 28.525], [5.966, 3.996, 29.879], [6.016, 5.994, 31.234], [3.99, 5.994, 32.552]]}, "run_times": ["r²SCAN+rVV10 relaxation of a strained layer in VASP, 2 runs (4 to 32 atoms): 76 to 1,410 s each on 16 vCPUs (AMD EPYC, Intel Xeon).", "r²SCAN and HSE06 levels of a strained layer in VASP, 2 runs (4 to 32 atoms): 237 to 2,364 s each on 16 vCPUs (AMD EPYC, Intel Xeon).", "r²SCAN levels of a strained layer, without and with spin–orbit coupling, in VASP, 2 runs (4 to 32 atoms): 44 to 621 s each on 16 vCPUs (AMD EPYC).", "r²SCAN relaxation of the superlattice in VASP (96 atoms): 722 s on 60 vCPUs (Intel Xeon)."]}